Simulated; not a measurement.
{"formula": "FeIF3", "space_group": "P2_1/c", "property": "band gap", "method": {"name": "HSE06, without phonons or spin–orbit coupling, but for the values that name the coupling", "program": "dft", "known_error": "In our tests on 44 magnetic insulators of 3d metals, HSE06 missed the measured gap, mostly an edge of absorption, by 0.7 eV on average, and was usually too wide."}, "notes": ["That is with the moments along c, and is only an estimate, since a magnet's band edges may be other states in the two methods.", "Coordinates of k are in the reciprocal axes of the conventional cell.", "The remaining notes are on the crystal's structure and ground state.", "r²SCAN+U can choose the wrong magnetic order, or give one to a crystal that really has none."], "structure": {"cell": {"a": 8.414, "b": 5.697, "c": 11.135, "beta": 126.17}, "sites": [["Fe", "4e", 0.0319, 0.0118, 0.1504], ["I", "4e", 0.4286, 0.0181, 0.0811], ["F", "4e", 0.0085, 0.7141, 0.508], ["F", "4e", 0.0117, 0.7337, 0.7591], ["F", "4e", 0.297, 0.029, 0.2611]], "relaxed_in": "r²SCAN+U (U = 2.5 eV on Fe)", "starting_structure": "a calculated one from the Alexandria database"}, "values": {"band_gap_eV": 2.03, "gap_type": "indirect", "valence_top_at": "Γ", "conduction_bottom_at": "zone-boundary point k = (0.5, 0, 0)", "least_direct_gap_eV": 2.1, "least_direct_gap_at": "zone-boundary point k = (0.5, 0, 0)", "band_gap_with_spin_orbit_eV": 1.93, "sizes_of_the_largest_moments_within_atomic_spheres_μB": {"Fe": 3.92, "F": 0.21}}, "ground_state": {"method": "r²SCAN+U", "program": "dft", "energy_above_hull_meV_per_atom": 173, "band_gap_eV": 1.27, "band_gap_with_spin_orbit_eV": 1.17, "magnetic_order": "antiferromagnetic"}, "notes_on_the_results": {"notes": ["The gap with spin–orbit coupling is HSE06's, less the 0.10 eV that the coupling takes from the gap in r²SCAN+U on this structure."]}, "run_times": {"this_property": ["HSE06 single point with band energies (20 atoms, 18 k-points, bands at 6 k-points, spin-polarised): 62 s on 16 vCPUs (Intel Xeon)."]}}